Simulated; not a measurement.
{"step": "Hf(NH3)Cl* → HfCl* + NH3*", "face": "HfN(100)", "about": "Part of a network of reactions for the thermal atomic layer deposition of HfN on itself. The slab was cut from the crystal at rev-vdW-DF2's lattice (a = 4.529 Å), and is 6.9 Å thick, with its lowest 50% of atoms held and Hf and N outermost. In rev-vdW-DF2 it had the lowest surface energy of 6 endings with the film's own formula, of 6 low-index faces that aren't polar, each in its smallest cell. In rev-vdW-DF2's tests of this slab with Cl, CO and an adatom, a finer k-mesh than the energies' moved an energy of adsorption by up to 0.02 eV (1.1%), a wider cell (where the site was the same) by 0.01 eV (0.6%), and more held layers by 0.07 eV (3.0%), where the percentages are of those energies' mean size. Its low work function can bring the program's warning of density in the vacuum, but 7.5 Å more vacuum moved the energies of NH₃, NH₂ and Br by at most 0.001 eV (0.1% of their binding). Vibrations are taken on a rigid slab, so by the reduced mass the stretch of a bond to one of its N, other than H's, can be a quarter or more too low.", "method": "Plane-wave PAW DFT in our DFT code. rev-vdW-DF2 made the structures and vibrations, from starts that learned potentials proposed, and r²SCAN+rVV10, optB88-vdW and RPBE are single points on those structures. optB88-vdW is close kin to rev-vdW-DF2, so their agreement shows little, and RPBE has no dispersion, so it binds large fragments too weakly. A star marks what is adsorbed. Each fragment is alone in its cell on a clean face, where a film that grows is crowded and rough. Energies are electronic, with no zero-point energy unless they say so. The slab is Hf40N40, with its lowest 40 atoms held, in a cell of 1.03 nm² by 25 Å, with a dipole correction. Its k-mesh is 2×2 shifted for structures and 3×3 for energies, which are extrapolated from a Gaussian smearing of 0.2 eV. Each energy had a search for lower electronic states. rev-vdW-DF2's also tested for a magnet, and the other methods have spin only where it found one. Wavenumbers are with the slab held still, so by the reduced mass the stretch of a bond to one of its atoms is too low, by up to about half where that atom is much the lighter. Reactants and products are each at their lowest found, and apart, from runs that aren't among those timed here. Atoms count as bonded within 1.22 times the sum of their covalent radii plus 0.1 Å, and hollows of different stacking aren't told apart.", "search": "The learned potential PET-MAD began 18 scans and 40 guesses with the bonds half made, and refined the lowest, which it also tried at 24 other places. Another learned potential climbed from 32 copies of the lowest tops. DFT tried 4 of the lowest paths, and a lower one may exist. Moves between sites and conformers are taken to be faster than the step. One calculator jumped between all these structures, which is the likely cause of any warning on its trajectory's energy.", "known_errors": ["Against 15 barriers of small molecules on Ru, Rh, Ir and NiAl, derived from measurements (three are those of functionals that match molecular beams, one of them RPBE), the mean absolute error was 0.41 eV (46% of the mean size) in rev-vdW-DF2, 0.50 (55%) in r²SCAN+rVV10, 0.35 (39%) in optB88-vdW and 0.16 (18%) in RPBE. On average rev-vdW-DF2 put the 7 from the gas 0.56 eV (77%) too low, the 5 splittings on the surface 0.29 eV (31%) too low and the 3 recombinations 0.28 eV (22%) too high. In rev-vdW-DF2, 29 differences between them of over 0.2 eV (0.87 on average) were 58% off, and 86% had the right sign. So rev-vdW-DF2 missed our pass mark (0.2 eV and 25%, with differences under 50% off and 85% right in sign). RPBE met it. Trends between faces are barely tested. No measured case had a halogen, a precursor or a large ligand, or was on Mo or a silicide.", "In all 26 whole reactions that were checked against tabulated enthalpies (of metal halides, carbonyls and RuO₄), all four methods put the way from the gaseous precursor to the film too far uphill, by a mean 1.6 to 1.9 eV a molecule (47% to 57% of the mean size). Their spread doesn't show this error, and how it's shared among the steps is unknown.", "A random 162 steps were searched again on PET-MAD alone, about three times as hard and from another seed. In rev-vdW-DF2 its top was over 0.1 eV lower (about 14% of a typical barrier) in 24, and that much higher in 11. Only 10 of the lower ones were converged saddles that lead to the products, and those were at most 0.5 eV lower.", "As a test of the program alone, VASP made r²SCAN+rVV10 single points on the same structures for 1099 steps of smaller fragments without spin. Its barriers differed from our DFT code's by a mean 0.004 eV (0.6% of their mean size), and by at most 0.03."], "outcome": "The top is a saddle that was converged on DFT's forces, with a negative curvature along its mode. DFT relaxations from its two sides gave the structures before and after it. Those could stop at 0.05 eV/Å, so either may be a shelf and no true minimum. The saddle's mode hardly changes the reacting Hf–N distance, so it's mainly another motion, such as a turn, a slide or an approach to the slab.", "top_above_the_reactants_eV": {"rev-vdW-DF2": 0.55, "r²SCAN+rVV10": 0.73, "optB88-vdW": 0.56, "RPBE": 0.48, "range": "0.25 eV, 43% of their mean size (0.18 eV without RPBE)"}, "reaction_energy_eV": {"rev-vdW-DF2": 0.08, "r²SCAN+rVV10": 0.09, "optB88-vdW": 0.05, "RPBE": 0.26, "range": "0.21 eV, 175% of their mean size (0.04 eV without RPBE)", "signs": "agree"}, "rates": {"about": "By transition-state theory, at kT/h over the highest in free energy of the top and the two sides, with no tunnelling, diffusion or count of equivalent paths. Where two fragments meet, a constant is per site, and is to be multiplied by both coverages. The adsorbate's atoms vibrate harmonically on a rigid slab, with imaginary modes and those under 50 cm⁻¹ raised to that, which understates the entropy of what is loosely bound.", "°C": [200, 300, 400], "forward": {"rev-vdW-DF2_zero_point_change_to_the_top_eV": -0.01, "rev-vdW-DF2_prefactor_over_the_top_at_300_°C_per_s": "2.8e+12", "log10_rate_constant_per_s": {"rev-vdW-DF2": [6.7, 7.7, 8.4], "r²SCAN+rVV10": [4.8, 6.1, 7.1], "optB88-vdW": [6.6, 7.6, 8.3], "RPBE": [7.5, 8.4, 9.0], "range": [2.7, 2.3, 1.9], "range_without_RPBE": [1.9, 1.6, 1.3]}}, "backward": {"rev-vdW-DF2_zero_point_change_to_the_top_eV": -0.02, "rev-vdW-DF2_prefactor_over_the_top_at_300_°C_per_s": "6.0e+12", "log10_rate_constant_per_s": {"rev-vdW-DF2": [8.0, 8.8, 9.4], "r²SCAN+rVV10": [6.2, 7.4, 8.2], "optB88-vdW": [7.5, 8.5, 9.1], "RPBE": [10.7, 11.1, 11.4], "range": [4.5, 3.7, 3.2], "range_without_RPBE": [1.8, 1.4, 1.2]}}}, "in_rev-vdW-DF2": {"apart": {"Hf(NH3)Cl*": "Hf to 4 Hf and 1 N; Cl to 1 Hf", "HfCl*": "Hf to 4 Hf and 1 N; Cl to 1 Hf", "NH3*": "N to 1 Hf"}, "along_the_path": {"before": {"eV_against_the_top_on_the_structures_mesh": -0.57, "parting_Hf1–N3_Å": 2.37, "bonded": "Hf to 4 Hf and 1 N; Cl to 1 Hf"}, "top": {"eV_against_the_top_on_the_structures_mesh": 0.0, "parting_Hf1–N3_Å": 2.38, "bonded": "Hf to 4 Hf and 1 N"}, "after": {"eV_against_the_top_on_the_structures_mesh": -0.21, "parting_Hf1–N3_Å": 3.19, "bonded": "Hf to 4 Hf and 1 N; N to 1 Hf"}}, "at_the_top": {"bonds_to_the_slab_Å": {"Hf1–N(s)": [2.18], "Hf1–Hf(s)": [3.13, 3.13, 3.14, 3.2]}, "own_bonds_Å": {"Hf1–Cl2": 2.39, "Hf1–N3": 2.38, "N3–H4": 1.03, "N3–H5": 1.03, "N3–H6": 1.03}, "bader_charge_e": 0.25, "bader_charges_e": {"Hf1": 0.99, "Cl2": -0.72, "N3": -1.13, "H4": 0.36, "H5": 0.38, "H6": 0.38}, "work_function_eV": {"clean": 2.87, "with_it": 3.42}, "d_band_centre_of_the_bonded_atoms_when_clean_eV": 1.44, "largest_move_of_a_slab_atom_Å": 0.12, "wavenumbers_cm-1": "44i 30 51 56 73 91 120 131 271 318 496 569 1220 1559 1562 3210 3296 3335", "structure_Å": "Hf1 0.00 0.00 2.11; Cl2 0.69 -0.34 4.37; N3 -1.98 0.99 2.97; H4 -2.80 1.40 2.48; H5 -1.61 1.72 3.59; H6 -2.36 0.24 3.57; Hf(s) 1.02 2.05 -0.03; Hf(s) 2.03 -1.02 -0.06; Hf(s) -2.05 1.03 -0.12; Hf(s) -1.04 -2.04 -0.03; N(s) -0.02 0.01 -0.07"}}, "run_times": ["a search for a fragment's poses with the learned potential PET-MAD (86 atoms): 645 s on 16 vCPUs (Intel Xeon).", "a search for a step's saddles with the learned potential PET-MAD (86 atoms): 1,372 s on 16 vCPUs (AMD EPYC).", "rev-vdW-DF2 search for a saddle and its ends in our DFT code, with the learned potential PET-MAD choosing the steps, 2 runs (86 atoms): 1,639 to 3,603 s each on 16 vCPUs (AMD EPYC, Intel Xeon).", "rev-vdW-DF2 relaxation of a slab in our DFT code (80 atoms): 41 s on 16 vCPUs (AMD EPYC).", "rev-vdW-DF2 single point on a slab in our DFT code, with a search for lower electronic states, 3 runs (80 to 86 atoms): 50 to 1,827 s each on 16 vCPUs (AMD EPYC, Intel Xeon).", "r²SCAN+rVV10 single point on a slab in our DFT code, with a search for lower electronic states, 2 runs (80 to 86 atoms): 185 to 557 s each on 16 vCPUs (AMD EPYC, Intel Xeon).", "optB88-vdW single point on a slab in our DFT code, with a search for lower electronic states, 2 runs (80 to 86 atoms): 68 to 112 s each on 16 vCPUs (AMD EPYC).", "RPBE single point on a slab in our DFT code, with a search for lower electronic states, 2 runs (80 to 86 atoms): 60 to 68 s each on 16 vCPUs (AMD EPYC).", "searches for saddles and their ends with a learned potential, and not DFT (86 atoms): 23 s on one shared H100.", "rev-vdW-DF2 force constants of an adsorbate by finite differences in our DFT code (86 atoms): 1,511 s on 16 vCPUs (AMD EPYC)."]}